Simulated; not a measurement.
{"formula": "CoIrPt6", "space_group": "I4/mmm", "property": "magnetic ground state among collinear orders", "method": {"name": "r²SCAN", "program": "dft", "known_error": "On metals of V to Ni other than oxides and halides in our tests, it told rightly whether a magnet has a net moment or is an antiferromagnet in 82 of 96, made strong magnets' net moments 14% too large on average, and gave moments to 13 of 22 that have no magnetic order. Its competing phases and elements may have used any of our builds. Put on one zero, their energies agreed within 0.13 meV per atom in nine of ten, but about one magnetic run in fifty ended in another state."}, "notes": ["The moments are spins alone, and a site's is that within a sphere whose radius is about 0.4 of its atom's shortest bond.", "A label such as Pt1 counts that element's sites, in the structure's order.", "The values with spin–orbit coupling rest on a further run, with no atom moved and the spins started along c. All the others leave it out.", "r²SCAN puts the magnetic metals Cr, Fe and Co too low in energy beside many of their compounds, so one that has been made can seem unstable, most of all where that element is among its competing phases.", "Plain r²SCAN's moments in the antiferromagnetic metals that we tested were about right where the measured ones are large, but 1 to 2 μB too high where those are about 2 μB or less. Plain r²SCAN also gives moments, small or large, to many metals that have no magnetic order."], "caution": "Some of these results are doubtful; see the notes after them.", "structure": {"cell": {"a": 3.867, "c": 15.747}, "sites": [["Co", "2a", 0, 0, 0], ["Ir", "2b", 0, 0, 0.5], ["Pt", "4e", 0, 0, 0.2529], ["Pt", "8g", 0, 0.5, 0.1185]], "relaxed_in": "r²SCAN", "starting_structure": "a calculated one from the Alexandria database"}, "values": {"magnetic_order": "antiferromagnetic", "kind_of_order_is_decided_in_this_method": true, "net_moment_μB_per_formula_unit": 0.0, "site_moments_μB": {"Co": [2.35, -2.35], "Ir": [0.38, -0.38], "Pt1": [0.03, -0.03], "Pt2": [0.15, -0.15]}, "with_spin_orbit": {"sizes_of_spin_moments_μB": {"Co": 2.32, "Ir": 0.4}}, "without_it_on_the_same_k_points": {"sizes_of_spin_moments_μB": {"Co": 2.34, "Ir": 0.38}}, "list_of_orders": [{"order": "the ground state's order (spins opposed in none of the Co–Co pairs at 3.86 Å and all at 8.35 Å)", "energy_meV_per_magnetic_atom": -7.1}, {"order": "parallel spins", "energy_meV_per_magnetic_atom": 0}, {"order": "spins opposed in half of the Co–Co pairs at 3.86 Å and half at 8.35 Å", "energy_meV_per_magnetic_atom": 13.0}, {"order": "spins opposed in half of the Co–Co pairs at 3.86 Å and 3/4 at 8.35 Å", "energy_meV_per_magnetic_atom": 23}, {"order": "spins opposed in all of the Co–Co pairs at 3.86 Å and half at 8.35 Å", "energy_meV_per_magnetic_atom": 63}]}, "ground_state": {"method": "r²SCAN", "program": "dft", "energy_above_hull_meV_per_atom": 25}, "notes_on_the_results": {"notes": ["By their coarse meshes of k-points, the list's energies can be several meV off.", "Spins are parallel out to 7.73 Å, and opposed in all of the Co–Co pairs at 8.33 Å and in none at 8.65 Å. The spins form alternating (001) layers, 7.9 Å apart.", "This is the lowest state found from seven collinear starts. The list's distances and energies, per Co, are from rougher runs with fewer k-points, on the structure relaxed from parallel spins. With the two compared states relaxed and with the full k-points, this state lies 12.0 meV per Co below parallel spins. The list leaves out the state without moments, which lies at +982."]}}